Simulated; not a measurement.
{"material": "amorphous Ba₀.₇Sc₀.₃O₁.₁₅ on GaAs", "family": "amorphous insulators on silicon, germanium and other cubic channels", "design": {"channel": "GaAs", "host": "Ba", "guest": "Sc", "share": 0.3, "nitrogen": 0}, "what": "one cell of amorphous Ba₀.₇Sc₀.₃O₁.₁₅", "formula": "Ba32Sc14O53", "method": "Quenched from the melt with the learned potential PET-MAD, which also gave the vibrations, and relaxed with its cell in r²SCAN (our DFT code). The gap with vibrations is from one snapshot, so its difference from the gap at rest is noisy. A gap is at Γ. It passes over one filled level for every 20 anions, and up to as many empty ones that are spread over fewer than ten atoms. Our DFT code is version 0.2.0, and VASP is version 6.6.1, in our patched build r10. PET-MAD gives forces in two ways, as the gradient of its energy and by a quicker direct prediction, which needn't agree with it. This cell was quenched with the gradient, and the glasses in the method's own check against measurements with the direct forces. The optical permittivity is from r²SCAN in VASP.", "check_against_measurements": {"summary": "This method failed its check, against internal photoemission from one group on 12 channels and photoemission from seven groups on silicon. Between channels, a change in the insulator's conduction edge over the channel's valence edge was 0.68 eV off (root mean square), where 0.5 was allowed and predicting no change gives 0.70. A change of insulator was 0.69 eV off for electrons, against 0.64, and 0.87 for holes, against 0.92. Without silica, both were about twice as far off as predicting no change. Against internal photoemission, the conduction edges of insulators other than silica lay 0.5 eV too low on silicon, on average, and 0.5 eV too high on germanium. Barriers for holes were 0.7 eV too high on average, and Al₂O₃'s and HfO₂'s on silicon 0.9 to 2.3 eV too high. Nine of the alloy channels weren't compared, SiGe among them. The channel's gap, which the barrier for electrons subtracts, is unchecked, as are the density, the permittivity and the bonds.", "properties": {}}, "caveats": ["By our own rule, a cell is partly crystallised if its cations' strongest Bragg peak is over half a perfect crystal's. Glassy ones have 0.15 to 0.4 of it, and some lie between.", "The hybrid's gaps of these glasses can miss those of real films by about 2 eV either way. Silica's is 9.9 eV against a measured 8.9 (Afanas'ev and Stesmans, 2000)."], "quench_ps": 13.8, "partly_crystallised": false, "density_g_cm3": 4.745, "optical_permittivity_zz": 3.54, "gap_ev": {"r2scan": 2.956, "hse06": 3.834, "dielectric_dependent_pbe0": 4.823, "dielectric_dependent_pbe0_with_vibrations": 4.495}, "cations": {"Ba": {"anions_around": 5.5, "median_bond_angstrom": 2.712}, "Sc": {"anions_around": 4.286, "median_bond_angstrom": 2.006}}, "largest_force_left_ev_angstrom": 0.082, "structure_from_learned_potential": {"lattice_angstrom": [[12.919, 0.0, 0.0], [0.0, 12.919, 0.0], [0.0, 0.0, 12.919]], "sites_fractional": [["Ba", 0.4166, 0.3815, 0.4114], ["O", 0.4899, 0.3265, 0.7768], ["O", 0.2118, 0.0931, 0.2528], ["Sc", 0.9186, 0.4422, 0.7803], ["Ba", 0.3027, 0.2464, 0.1741], ["Ba", 0.5266, 0.0975, 0.8256], ["Ba", 0.7729, 0.0069, 0.9051], ["Ba", 0.4449, 0.9888, 0.0681], ["O", 0.4825, 0.6333, 0.7141], ["O", 0.7275, 0.7763, 0.3039], ["O", 0.3346, 0.7993, 0.9679], ["Ba", 0.0918, 0.4746, 0.5577], ["O", 0.2332, 0.9972, 0.5046], ["Sc", 0.1027, 0.6088, 0.1945], ["O", 0.623, 0.3707, 0.9655], ["Ba", 0.3855, 0.748, 0.5923], ["Ba", 0.5772, 0.1514, 0.4173], ["O", 0.3842, 0.4633, 0.9236], ["Ba", 0.5918, 0.9237, 0.6177], ["Sc", 0.0972, 0.6462, 0.7831], ["O", 0.0983, 0.5686, 0.3453], ["O", 0.2637, 0.0376, 0.9888], ["Sc", 0.5673, 0.2337, 0.1429], ["O", 0.2332, 0.6772, 0.1505], ["Sc", 0.2643, 0.1691, 0.9234], ["Ba", 0.8194, 0.1263, 0.1766], ["Sc", 0.2019, 0.752, 0.0183], ["O", 0.1504, 0.7668, 0.7073], ["Ba", 0.8383, 0.0069, 0.5559], ["Ba", 0.0287, 0.1983, 0.7858], ["Ba", 0.1315, 0.8402, 0.5228], ["O", 0.5673, 0.6266, 0.196], ["Sc", 0.7169, 0.3519, 0.3857], ["O", 0.9197, 0.9413, 0.1543], ["Ba", 0.1833, 0.4513, 0.9445], ["Ba", 0.0933, 0.1093, 0.4167], ["O", 0.6648, 0.2707, 0.2622], ["Ba", 0.4929, 0.7736, 0.8629], ["O", 0.9428, 0.5986, 0.7798], ["O", 0.2731, 0.7289, 0.4253], ["Ba", 0.9131, 0.8145, 0.3126], ["O", 0.1021, 0.8697, 0.0061], ["O", 0.6712, 0.9848, 0.432], ["O", 0.1668, 0.5181, 0.7429], ["O", 0.7834, 0.2484, 0.4837], ["Ba", 0.7957, 0.7403, 0.7992], ["Ba", 0.6407, 0.6107, 0.3774], ["Sc", 0.9256, 0.2688, 0.5447], ["O", 0.9825, 0.2279, 0.1741], ["O", 0.4683, 0.1392, 0.2069], ["Sc", 0.9767, 0.2934, 0.0308], ["Sc", 0.749, 0.2762, 0.936], ["Ba", 0.9233, 0.5648, 0.0014], ["O", 0.9718, 0.1396, 0.6029], ["O", 0.8456, 0.3787, 0.0536], ["Ba", 0.62, 0.5143, 0.8213], ["Ba", 0.4113, 0.5434, 0.1086], ["O", 0.964, 0.3621, 0.66], ["O", 0.1222, 0.647, 0.9354], ["O", 0.7049, 0.177, 0.8245], ["Sc", 0.6162, 0.8699, 0.349], ["O", 0.7818, 0.4719, 0.3215], ["O", 0.4161, 0.9097, 0.7231], ["O", 0.6675, 0.6529, 0.9383], ["O", 0.7783, 0.3957, 0.8071], ["O", 0.9796, 0.9369, 0.4436], ["Ba", 0.655, 0.2819, 0.6649], ["O", 0.4753, 0.3582, 0.1288], ["Ba", 0.97, 0.3977, 0.2776], ["Ba", 0.3534, 0.0191, 0.3457], ["O", 0.7601, 0.9119, 0.7188], ["Ba", 0.6704, 0.7784, 0.0938], ["O", 0.6791, 0.1732, 0.0494], ["Ba", 0.3636, 0.4793, 0.7128], ["O", 0.4119, 0.202, 0.9679], ["O", 0.3799, 0.1905, 0.436], ["O", 0.0291, 0.3137, 0.4464], ["Ba", 0.3997, 0.7426, 0.2708], ["O", 0.5904, 0.932, 0.9456], ["O", 0.9002, 0.1819, 0.9585], ["Ba", 0.3415, 0.1133, 0.6164], ["O", 0.151, 0.2457, 0.9979], ["O", 0.0686, 0.4825, 0.118], ["O", 0.3517, 0.5325, 0.2982], ["O", 0.0015, 0.3862, 0.8936], ["Sc", 0.9644, 0.8309, 0.0594], ["O", 0.6006, 0.3998, 0.4673], ["O", 0.8505, 0.8079, 0.9653], ["Ba", 0.6812, 0.4619, 0.1326], ["O", 0.5219, 0.8916, 0.2286], ["O", 0.2204, 0.134, 0.7817], ["Ba", 0.0981, 0.0574, 0.1019], ["O", 0.986, 0.7021, 0.1493], ["O", 0.5292, 0.786, 0.4452], ["Sc", 0.4741, 0.3403, 0.9312], ["O", 0.5507, 0.113, 0.619], ["Sc", 0.2481, 0.5826, 0.3941], ["Ba", 0.2349, 0.9199, 0.8224], ["O", 0.2827, 0.4937, 0.5148]]}, "structure_after_r2scan": {"lattice_angstrom": [[12.849, 1.065, 0.039], [1.065, 12.874, 0.651], [0.039, 0.651, 12.541]], "sites_fractional": [["Ba", 0.4457, 0.3367, 0.5676], ["O", 0.5204, 0.3485, 0.7689], ["O", 0.2146, 0.9494, 0.285], ["Sc", 0.9017, 0.4359, 0.7905], ["Ba", 0.3038, 0.3123, 0.2635], ["Ba", 0.5366, 0.1337, 0.7977], ["Ba", 0.7816, 0.9889, 0.9155], ["Ba", 0.4905, 0.0457, 0.0711], ["O", 0.5496, 0.7352, 0.7315], ["O", 0.7094, 0.7588, 0.321], ["O", 0.2726, 0.7659, 0.8349], ["Ba", 0.112, 0.4669, 0.5497], ["O", 0.2385, 0.9439, 0.5509], ["Sc", 0.1389, 0.6045, 0.2032], ["O", 0.5935, 0.3716, 0.9953], ["Ba", 0.4121, 0.8061, 0.5811], ["Ba", 0.5778, 0.1566, 0.4059], ["O", 0.3696, 0.4949, 0.8988], ["Ba", 0.6086, 0.9461, 0.6344], ["Sc", 0.0506, 0.6275, 0.7631], ["O", 0.1548, 0.615, 0.3634], ["O", 0.3129, 0.9992, 0.0115], ["Sc", 0.5562, 0.2626, 0.1362], ["O", 0.2404, 0.6809, 0.1084], ["Sc", 0.2552, 0.129, 0.9204], ["Ba", 0.8161, 0.1122, 0.1991], ["Sc", 0.1847, 0.7334, 0.9572], ["O", 0.1095, 0.7243, 0.6563], ["Ba", 0.8454, 0.0243, 0.5531], ["Ba", 0.9961, 0.1785, 0.8213], ["Ba", 0.1516, 0.8067, 0.4565], ["O", 0.5404, 0.6412, 0.1803], ["Sc", 0.7199, 0.3482, 0.3791], ["O", 0.9112, 0.9327, 0.1405], ["Ba", 0.1849, 0.408, 0.9502], ["Ba", 0.0811, 0.0823, 0.3885], ["O", 0.6569, 0.2907, 0.2522], ["Ba", 0.4332, 0.8605, 0.8673], ["O", 0.9041, 0.5916, 0.7727], ["O", 0.3733, 0.7017, 0.4129], ["Ba", 0.8903, 0.8179, 0.3208], ["O", 0.0798, 0.8633, 0.9656], ["O", 0.7224, 0.991, 0.3566], ["O", 0.1396, 0.4947, 0.7417], ["O", 0.8351, 0.2477, 0.4632], ["Ba", 0.751, 0.7449, 0.8057], ["Ba", 0.5997, 0.6088, 0.3711], ["Sc", 0.964, 0.2543, 0.551], ["O", 0.0039, 0.1883, 0.2065], ["O", 0.4781, 0.1633, 0.2295], ["Sc", 0.9779, 0.2734, 0.0573], ["Sc", 0.7271, 0.2645, 0.9395], ["Ba", 0.9249, 0.5715, 0.0113], ["O", 0.9968, 0.111, 0.621], ["O", 0.8915, 0.3981, 0.1126], ["Ba", 0.5976, 0.5368, 0.8355], ["Ba", 0.4105, 0.5364, 0.1011], ["O", 0.9409, 0.3484, 0.6676], ["O", 0.0976, 0.6313, 0.9144], ["O", 0.7297, 0.1748, 0.8254], ["Sc", 0.6213, 0.8929, 0.3383], ["O", 0.7694, 0.4734, 0.3204], ["O", 0.433, 0.9951, 0.714], ["O", 0.7043, 0.615, 0.9693], ["O", 0.7647, 0.393, 0.8301], ["O", 0.981, 0.9343, 0.4285], ["Ba", 0.7101, 0.3008, 0.6598], ["O", 0.4103, 0.3379, 0.0831], ["Ba", 0.9744, 0.3929, 0.2872], ["Ba", 0.3696, 0.0264, 0.3513], ["O", 0.7931, 0.9242, 0.7238], ["Ba", 0.6645, 0.7671, 0.095], ["O", 0.6517, 0.1612, 0.0515], ["Ba", 0.3028, 0.5921, 0.7263], ["O", 0.3612, 0.2302, 0.8937], ["O", 0.3714, 0.1994, 0.45], ["O", 0.0787, 0.294, 0.4618], ["Ba", 0.3631, 0.7951, 0.2155], ["O", 0.6031, 0.9285, 0.9374], ["O", 0.872, 0.1968, 0.0014], ["Ba", 0.2782, 0.1105, 0.6173], ["O", 0.1276, 0.1963, 0.9963], ["O", 0.1295, 0.4638, 0.1639], ["O", 0.3604, 0.4815, 0.2943], ["O", 0.9924, 0.3775, 0.9116], ["Sc", 0.9633, 0.8157, 0.0576], ["O", 0.6066, 0.3941, 0.4762], ["O", 0.846, 0.7827, 0.9809], ["Ba", 0.6981, 0.4736, 0.1232], ["O", 0.5142, 0.9046, 0.2221], ["O", 0.1825, 0.0895, 0.7979], ["Ba", 0.1175, 0.0079, 0.1077], ["O", 0.999, 0.6901, 0.1658], ["O", 0.5227, 0.9121, 0.4605], ["Sc", 0.4486, 0.3518, 0.9161], ["O", 0.6069, 0.1498, 0.6078], ["Sc", 0.309, 0.5724, 0.4036], ["Ba", 0.1225, 0.9114, 0.7302], ["O", 0.3009, 0.4963, 0.5466]]}, "run_times": ["r²SCAN and HSE06 on the channel's crystal in our DFT code (8 atoms): 46 s on 16 vCPUs (Intel Xeon).", "melt and quench of the insulator on the channel with PET-MAD, 10 runs (216 atoms): 477 to 1,431 s each on 16 vCPUs (AMD EPYC, Intel Xeon).", "r²SCAN relaxation of the stack in our DFT code, 10 runs (216 atoms): 334 to 877 s each on 16 vCPUs (AMD EPYC, Intel Xeon).", "melt, quench and vibrations of the glass with PET-MAD, on its energy's gradient, 6 runs (99 atoms): 2,671 to 3,011 s each on 4 vCPUs (AMD EPYC).", "r²SCAN relaxation of the glass in our DFT code, 6 runs (99 atoms): 139 to 672 s each on 16 vCPUs (AMD EPYC, Intel Xeon).", "levels of the glass in our DFT code, once with HSE06 and twice with dielectric-dependent PBE0, 6 runs (99 atoms): 360 to 432 s each on 16 vCPUs (AMD EPYC)."]}